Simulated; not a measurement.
{"formula": "CaTa2O(P4O13)(P2O7)", "space_group": "C2/m", "property": "point defect", "of": {"defect": "Ca on Ta's site", "site": ["Ta", "4g", 0, 0.2444, 0]}, "method": {"name": "r²SCAN supercell at one k-point, searched from several starting structures in PBEsol, corrected for its size, and set against HSE06's band edges", "program": "VASP 6.6.1, with our DFT code for the band edges and the permittivity, and pydefect 0.10.1 for the correction"}, "notes": ["Charges from +1 to −3 were calculated, in a supercell of 120 atoms whose images lie 10.6 Å apart. There, at one mean-value k-point, away from Γ, VASP relaxed 22 defect structures with PBEsol, and then, with r²SCAN, the best at each charge that the defect held. A relaxation stops, often at its first step in the second functional, once it is predicted to gain under 4 meV more in the first or 8 meV in the second, and that gain is counted. One that runs out of steps may have up to 50 meV left. The size correction (after Kumagai and Oba) uses a static permittivity of 6.7 to 7.9 by axis.", "The remaining notes are on the crystal's structure and ground state.", "In a wide-gap oxide of Ti, V, Nb, Ta, Mo or W, the gap in r²SCAN is typically 0 to 15% below the measured edge of absorption, by our tests."], "caution": "Some of these results are doubtful; see the notes after them.", "structure": {"cell": {"a": 13.312, "b": 10.642, "c": 12.413, "beta": 96.08}, "sites": [["Ca", "4i", 0.2248, 0, 0.6334], ["Ta", "4g", 0, 0.2444, 0], ["Ta", "4i", 0.2867, 0, 0.3209], ["P", "4i", 0.1403, 0, 0.9088], ["P", "4i", 0.3434, 0, 0.043], ["P", "8j", 0.0597, 0.2644, 0.6027], ["P", "8j", 0.1108, 0.2399, 0.267], ["O", "4h", 0, 0.3321, 0.5], ["O", "4i", 0.1265, 0, 0.7896], ["O", "4i", 0.2595, 0, 0.9428], ["O", "4i", 0.2779, 0, 0.4601], ["O", "4i", 0.2974, 0, 0.1463], ["O", "8j", 0.0245, 0.1956, 0.3385], ["O", "8j", 0.0573, 0.2386, 0.1497], ["O", "8j", 0.0943, 0.3815, 0.9722], ["O", "8j", 0.0988, 0.1161, 0.9647], ["O", "8j", 0.1014, 0.3701, 0.6764], ["O", "8j", 0.1306, 0.1702, 0.5689], ["O", "8j", 0.1518, 0.364, 0.2991], ["O", "8j", 0.185, 0.1312, 0.2774]], "relaxed_in": "r²SCAN", "starting_structure": "a guess, made by putting other elements into another crystal's structure, and relaxing or resizing it with learned potentials"}, "values": {"host_band_gap_eV": 4.82, "stable_charges": [0, -1, -2, -3], "further_charges_may_be_stable": true, "transition_levels": [{"charges": "0/-1", "above_valence_band_eV": 1.55, "below_conduction_band_eV": 3.26}, {"charges": "-1/-2", "above_valence_band_eV": 1.87, "below_conduction_band_eV": 2.95}, {"charges": "-2/-3", "above_valence_band_eV": 2.43, "below_conduction_band_eV": 2.39}], "formation_energy_with_fermi_level_at_valence_band_top_eV": {"0": 6.09, "-1": 7.65, "-2": 9.52, "-3": 11.95}, "formation_energy_with_fermi_level_in_mid_gap_eV": 4.7, "growth_for_these_energies": {"favours_the_defect": "most", "chemical_potentials_from_elements_at_0_K_eV": {"Ca": -8.11, "Ta": -9.29}, "in_equilibrium_with": ["O₂ gas at 1000 K and 1 bar", "solid CaP₂O₆"]}, "opposite_growth": {"chemical_potentials_from_elements_at_0_K_eV": {"Ca": -7.16, "Ta": -4.85}, "in_equilibrium_with": ["elemental P", "solid TaO(PO₄) from the Materials Project", "solid P₂O₅ from the Materials Project"], "adds_to_formation_energy_eV": 3.49}, "unpaired_electrons": {"0": 1, "-1": 2, "-2": 1, "-3": 0}, "capture_of_a_carrier": {"charge_before": -3, "captures": "hole", "zero_phonon_line_eV": 2.43, "relaxation_energy_eV": 0.48, "mean_phonon_energy_meV": 98, "huang_rhys_factor": 4.8, "classical_barrier_to_nonradiative_capture_eV": 2.0, "emission_peak_if_radiative_eV": 1.95, "emission_width_at_300_K_eV": 0.52}}, "ground_state": {"method": "r²SCAN", "program": "our DFT code", "energy_above_hull_meV_per_atom": 0, "magnetic_order": "none"}, "notes_on_the_results": {"notes": ["Aligned by the mean electrostatic potential, HSE06's valence-band top lies 0.81 eV below r²SCAN's, and its conduction-band bottom 0.31 eV above r²SCAN's, whose gap is 3.70 eV with the supercell's settings. These values leave out spin–orbit coupling, which narrows the ground state's gap by 0.04 eV. Unless it is said below, a deep level stays put while those edges move, so its depth changes by that edge's shift.", "At a charge of −3, it has 6 O at 2.22 to 2.32 Å, where Ta had 6 O at 1.93 to 1.98 Å. At a charge of −2, with one unpaired electron and 66% of the atoms' spin on eight O, it has 6 O at 2.24 to 2.31 Å, where Ta had 6 O at 1.93 to 1.98 Å. At a charge of −1, with two unpaired electrons and 60% of the atoms' spin on seven O, it has 6 O at 2.25 to 2.28 Å, where Ta had 6 O at 1.93 to 1.98 Å. At a charge of 0, with one unpaired electron and 56% of the atoms' spin on two O, it has 6 O at 2.19 to 2.55 Å, where Ta had 6 O at 1.93 to 1.98 Å (of which 1 O is now 2.86 Å away), and lies 0.5 Å off the site, and 2 O atoms have moved 1.6 to 2.0 Å off their sites, and two O have formed a bond of 1.51 Å. At a charge of +1, with two unpaired electrons and 61% of the atoms' spin on four O, it has 6 O at 2.18 to 2.52 Å, where Ta had 6 O at 1.93 to 1.98 Å (of which 1 O is now 2.82 Å away), and lies 0.5 Å off the site, and 2 O atoms have moved 1.6 to 1.9 Å off their sites, and two O have formed a bond of 1.51 Å.", "At a charge of −3 the defect can capture a hole from the valence-band top, which frees 2.43 eV. The atoms then move, by 0.9 amu^½ Å in mass-weighted distance, and give 0.48 eV to phonons, so the emission peaks at 1.95 eV. Of that relaxation, 0.34 eV is the correction for the cell's size, mostly for the ions' polarisation beyond it. The motion and its forces are only those within the cell. By the forces that set off that motion, the phonons' mean energy is 98 meV, and so the Huang–Rhys factor is 4.8. That makes the band 0.51 eV wide at half its height in the cold, and 0.52 eV at 300 K. The two states' parabolas cross 2.0 eV up, which is the classical barrier to capture without light. Any error in HSE06's gap passes into these energies. Stiff modes rule the phonons' mean energy, so the Huang–Rhys factor is a lower bound. The hole is taken from its band's edge, though by this method it first traps itself in this crystal, by 1.19 eV, which would lower the zero-phonon line by as much. In our tests in GaN, this method's emission peaks were 0.15 to 0.9 eV too low.", "It didn't settle on every site, so a lower one may have been missed. Not every starting structure settled in the search for a distortion that traps a hole at a charge of −3, so a lower state at a charge of −2 may have been missed.", "These further numbers aren't settled. At a charge of −2 the search for a trapped hole found one that is bound by 3.36 eV, but without the hole that structure relaxes in PBEsol to 0.13 eV below the counted one at −3. The distortion that traps the hole costs 1.34 eV, so that its light would peak at 0.12 eV.", "At a charge of +1, but for the move of the valence-band top to HSE06's, holes are bound hardly more deeply than in the perfect crystal, if at all, and may lie on the host. So that charge isn't counted. Whether a charge more positive than 0 is stable isn't known, since that turns on an energy that this method can't give.", "These numbers aren't settled, and are only for information. With the Fermi level at the valence-band top, the formation energy came out at 5.24 eV at a charge of +1. Counted from the valence-band top, the runs put the level (+1/0) at 0.85 eV.", "O₂ is taken as no richer than at 1000 K and 1 bar, and all else is at 0 K. With the Fermi level less than 0.84 eV below the conduction-band bottom its energy is below zero, so it would form until it had pushed the Fermi level back.", "The size correction reaches 2.0 eV, so the energy at a charge of −3 is less sure. Each charge's spin was chosen at a k-point that splits degenerate levels, and in PBEsol unless another came close there, so a higher one may be the true one. Only the nearest neighbours are listed, so longer bonds may be left out. In such a compound of Ta, HSE06's gap may be too wide as well as too narrow, and the levels' depths err with it. The edges' error also passes into the formation energies of charged states, and of those with a shallow or localised carrier."], "on_the_method": {"known_error": "This sort of defect wasn't checked systematically, but donors' levels deeper than 0.1 eV were 0.4 eV from measured ones on average, and anion vacancies' 0.6 eV; formation energies were 0.5 eV off for Schottky and Frenkel pairs, nearly all in halides, and a like calculation of neutral oxygen vacancies was 0.8 eV off."}}, "run_times": {"this_property": ["Our DFT code, r²SCAN single point (60 atoms, 16 k-points): 8 s on 16 vCPUs (AMD EPYC).", "Our DFT code, HSE06 single point with band energies (60 atoms, 9 k-points, bands at 1 k-point): 4.2 min on 32 vCPUs (Intel Xeon).", "Our DFT code, r²SCAN single point with band energies (60 atoms, 30 k-points, bands at 4 k-points): 17 s on 16 vCPUs (AMD EPYC).", "Our DFT code, r²SCAN DFPT Γ-point phonons, permittivity and Born charges with their ground state (60 atoms, 16 k-points, further k-points of its own for the field's response): 7.6 min on 16 vCPUs (Intel Xeon).", "pydefect, finite-size charge corrections, 36 runs: 2 to 11 s each on 4 vCPUs (AMD EPYC), summing to 2.0 min.", "Its runs, timed or not, include those on the perfect crystal, and any on an element, but not those behind its hull of competing phases."]}}